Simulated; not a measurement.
{"formula": "Hf3Zn5", "space_group": "Cmcm", "property": "optical response and colour of a metal", "method": {"name": "r²SCAN", "program": "dft", "known_error": "In our tests on 21 metals, its reflectance near 633 nm missed the measured one by 4 percentage points in the median, but by 19 to 28 in copper, TiN and AuAl₂, and in an earlier test by 38 in VN."}, "notes": ["The spectrum is that of independent particles, without local fields or spin–orbit coupling. The free electrons' damping isn't calculated, but taken as 0.1 eV. The transitions between bands are smeared by 0.1 eV, and their lifetimes, which would smooth peaks and dips, are left out.", "A reflectance is a flat surface's at normal incidence, and the colour is that of its mirror reflection in daylight. They and ε are means over polarisations. The film is free-standing and has that mean ε, and the sunlight is AM1.5G. The sphere is far smaller than the wavelength, and a value for a range is a mean over photon energy.", "The lowest plasmon is taken as the first energy at which ε₁ rises through zero with an ε₂ under 2, or under 5 if that zero is sharp. The strongest peak of energy loss can lie far higher. Over 8 eV ε₁ often grazes zero, so the plasmon can be many eV wide, and another zero could have counted. Its energy hasn't been tested against measurement."], "values": {"unscreened_plasma_energy_of_free_electrons_eV": 3.44, "least_unscreened_plasma_energy_over_polarisations_eV": 3.3, "polarisation_of_plasmon_and_onset": "none, as they are those of the mean ε", "lowest_plasmon_eV": 14.99, "interband_onset_eV": null, "reflectance_percent": {"450 nm": 44, "550 nm": 49, "633 nm": 59, "650 nm": 60}, "permittivity_at_633_nm": {"ε1": -6.7, "ε2": 15}, "interband_ε2": {"0.5 eV": 55, "0.75 eV": 50, "1 eV": 44, "1.25 eV": 36, "1.5 eV": 29, "2 eV": 14, "3 eV": 11, "5 eV": 8.5}, "plasmonic_quality_−ε1/ε2_at_633_nm": 0.44, "colour_CIELAB": {"L*": 77, "a*": 5, "b*": 7, "C*": 8}, "sunlight_absorbed_by_an_opaque_piece_percent": 41, "daylight_through_a_10_nm_film_percent": 34, "width_of_hyperbolic_range_eV": 0.0, "absorption_of_a_small_sphere_in_water_um2_per_um3": {"400 to 700 nm": 20, "700 to 1350 nm": 4.8}, "mean_interband_ε2_from_800_to_2500_nm": 42}, "structure": {"cell": {"a": 8.745, "b": 6.709, "c": 9.173}, "sites": [["Hf", "4c", 0, 0.1432, 0.25], ["Hf", "8e", 0.2989, 0, 0], ["Zn", "4c", 0, 0.5415, 0.25], ["Zn", "8f", 0, 0.1782, 0.5487], ["Zn", "8g", 0.211, 0.8004, 0.25]], "relaxed_in": "r²SCAN", "starting_structure": "a calculated one from the Alexandria database"}, "ground_state": {"method": "r²SCAN", "program": "dft", "energy_above_hull_meV_per_atom": 37, "magnetic_order": "none"}, "notes_on_the_results": {"notes": ["The free electrons' plasma energy is 3.44 eV (3.6 along a, 3.4 along b and 3.3 along c). The mean ε₁ first rises through zero at 2.64 eV, but with an ε₂ of 11 that is too damped to count as a plasmon. The lowest zero that is sharp, or has little loss, is the plasmon at 14.99 eV.", "Up to 8 eV, the mean ε₂ of the transitions between bands has a local peak of 11 at 6.4 eV. It is already over 1 at 0.3 eV, the lowest energy that is looked at, so no onset is given. A clear window, in which it stays under 1 just above the plasmon, is looked for only where the plasmon lies under 5 eV.", "At 633 nm, by axis, ε is −6.2 + 13i along a, −12 + 18i along b and −2.1 + 14i along c. Depending on the polarisation, it reflects 58% along a, 67% along b and 51% along c, a contrast of 16 points.", "The absorption of a small sphere of it in water has no strong, clear peak between 0.5 and 5 eV, but rises to 43 μm² per μm³ by 5 eV. The sphere's plasmon needs ε₁ near −3.5 and a small ε₂.", "From 2.20 eV to 4.07 eV, ε₁ is negative for one polarisation and positive for another, and that is the widest of several such stretches. But to count as hyperbolic it has to be larger in size than ε₂ in both, and no such range is 0.05 eV wide. Within that stretch it comes nearest at 2.44 eV, where ε is 0.58 + 11i along a, −5.2 + 12i along b and 2.5 + 12i along c."]}, "run_times": {"this_property": ["r²SCAN single point with independent-particle optics (16 atoms, 240 k-points, 120-point k-mesh for the optics, 250 bands, k·p interpolation between the k-points): 56 s on 16 vCPUs (AMD EPYC)."]}}